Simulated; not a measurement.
{"formula": "In2RuI8", "space_group": "C2/m", "property": "band gap", "method": {"name": "HSE06, without phonons or spin–orbit coupling, but for the values that name the coupling", "program": "dft", "known_error": "In our tests on 13 compounds of Ru, Rh or Os without moments, to which it gave under 2.3 eV, HSE06's gap was always wider than the measured one, by 0.35 eV on average."}, "notes": ["HSE06's band edges were sought on its k-mesh, at points where the ground state's bands lie at or near their edges, and where its own levels pointed to a narrower gap. So a place that symmetry doesn't fix is usually taken from those bands, and is only rough.", "The change that spin–orbit coupling makes to the gap is from HSE06 made self-consistent with it.", "Coordinates of k are in the reciprocal axes of the conventional cell."], "caution": "The crystal's structure or ground state is in some doubt; see the notes after the results.", "values": {"band_gap_eV": 1.99, "gap_type": "indirect", "valence_top_at": "zone-boundary point k = (1, 0, 0)", "conduction_bottom_at": "near k = (0.11, 0, −0.29)", "least_direct_gap_eV": 2.05, "least_direct_gap_at": "Γ", "band_gap_with_spin_orbit_eV": 1.96, "least_direct_gap_with_spin_orbit_eV": 2.03}, "structure": {"cell": {"a": 14.9, "b": 8.087, "c": 7.114, "beta": 90.18}, "sites": [["In", "4i", 0.1561, 0, 0.5561], ["Ru", "2a", 0, 0, 0], ["I", "4i", 0.1631, 0, 0.1681], ["I", "4i", 0.3311, 0, 0.6616], ["I", "8j", 0.0616, 0.2367, 0.7652]], "relaxed_in": "r²SCAN+rVV10", "starting_structure": "a calculated one from the Alexandria database"}, "ground_state": {"method": "r²SCAN+rVV10", "program": "dft", "energy_above_hull_meV_per_atom": 48, "band_gap_eV": 1.14, "band_gap_with_spin_orbit_eV": 1.14, "magnetic_order": "none"}, "notes_on_the_results": {"notes": ["The remaining notes are on the crystal's structure and ground state.", "The crystal's relaxation moved far from the starting structure."]}, "run_times": {"this_property": ["HSE06 single point with band energies, 2 runs (11 atoms): 20 s (8 k-points, bands at 1 k-point) and 39 s (32 k-points, bands at 5 k-points) on 16 vCPUs (Intel Xeon).", "HSE06+SOC single point with band energies (11 atoms, 8 k-points, bands at 1 k-point): 75 s on 32 vCPUs (Intel Xeon).", "Together these used 56 vCPU-minutes."]}}